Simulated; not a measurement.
{"formula": "Ag2HfI8", "space_group": "C2/m", "property": "Bader charges", "method": {"name": "r²SCAN+rVV10, with Bader's analysis of the density", "program": "our DFT code", "known_error": "In our tests on over 100 crystals, our DFT code's and VASP's mean charges of an element differed by 0.01 e in the median, and by about 0.3 e at most, in perchlorates, where our DFT code's match a calculation with all the electrons."}, "notes": ["Sites are numbered by element in the order of the structure's list, and are given only where an element's atoms differ by 0.05 e or more.", "A Bader charge is not an oxidation state: in a salt it's usually smaller, and in an alloy it also counts how the atoms share the space.", "Our own script averages the atoms' charges, and gives any maximum of the density on a bond between two like atoms of a non-metal or metalloid to those atoms.", "The values leave out spin–orbit coupling.", "The remaining notes are on the crystal's structure and ground state.", "The gap of a halide in r²SCAN+rVV10 is typically 25 to 35% too narrow, by our tests."], "caution": "The crystal's structure or ground state is in some doubt; see the notes after the results.", "values": {"mean_charges_e": {"Ag": 0.33, "Hf": 2.09, "I": -0.34}, "charges_of_unlike_sites_e": {"I1": -0.42, "I2": -0.05, "I3": -0.45}, "mean_basin_volumes_Å3": {"Ag": 21.8, "Hf": 14.2, "I": 45.9}}, "structure": {"cell": {"a": 11.579, "b": 11.325, "c": 7.154, "beta": 108.95}, "sites": [["Ag", "4i", 0.1395, 0, 0.5933], ["Hf", "2a", 0, 0, 0], ["I", "4i", 0.2399, 0, 0.2941], ["I", "4i", 0.4124, 0, 0.8162], ["I", "8j", 0.0804, 0.1859, 0.8032]], "relaxed_in": "r²SCAN+rVV10", "starting_structure": "a calculated one from the Alexandria database"}, "ground_state": {"method": "r²SCAN+rVV10", "program": "our DFT code", "energy_above_hull_meV_per_atom": 60, "magnetic_order": "none"}, "notes_on_the_results": {"notes": ["The basins leave out 4% of the cell, where the density is under 0.001 electrons per bohr³.", "The remaining notes are on the crystal's structure and ground state.", "The crystal's relaxation moved far from the starting structure."]}, "run_times": {"this_property": ["Our DFT code, r²SCAN+rVV10 single point with Bader charges (11 atoms, 96 k-points): 11 s on 16 vCPUs (AMD EPYC)."]}}